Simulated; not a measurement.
{"fragment": "NH2NH", "formula": "H3N2", "covered_by": "(Cp)*, 4 in the cell, or 2.4 a nm²", "abbreviations": {"Cp": "cyclopentadienyl, C5H5"}, "face": "Mo(321)", "about": "Part of a network of reactions for the thermal atomic layer deposition of Mo on itself. The slab was cut from the crystal at rev-vdW-DF2's lattice (a = 3.149 Å), and is 8.2 Å thick, with its lowest 45% of atoms held. It has narrow (110) terraces, between close-packed steps. In rev-vdW-DF2's tests of this slab with Cl, CO and an adatom, a finer k-mesh than the energies' moved an energy of adsorption by up to 0.02 eV (0.9%), a wider cell (where the site was the same) by 0.010 eV (0.5%), and more held layers by 0.007 eV (0.4%), where the percentages are of those energies' mean size.", "method": "Plane-wave PAW DFT in our DFT code. rev-vdW-DF2 made the structures and vibrations, from starts that learned potentials proposed, and r²SCAN+rVV10, optB88-vdW and RPBE are single points on those structures. optB88-vdW is close kin to rev-vdW-DF2, so their agreement shows little. RPBE has no dispersion, so it binds large fragments too weakly, to the slab and to each other. A star marks what is adsorbed. Energies are electronic, with no zero-point energy unless they say so. PET-MAD ran with D3 dispersion. The slab is Mo99, with its lowest 45 atoms held, in a cell of 1.67 nm² by 25 Å, with a dipole correction. Its k-mesh is 2×2 shifted for structures and 2×2 shifted for energies, which are extrapolated from a Gaussian smearing of 0.2 eV. Each energy had a search for lower electronic states. rev-vdW-DF2's also tested for a magnet, and the other methods have spin only where it found one. In a bond or a structure the slab's atoms are marked (s) and the layer's (l), and z is from the slab's highest atom under the layer alone. Atoms count as bonded within 1.22 times the sum of their covalent radii plus 0.1 Å, and hollows of different stacking aren't told apart. Wavenumbers are with the slab held still, so by the reduced mass the stretch of a bond to one of its atoms is too low, by up to about half where that atom is much the lighter. The layer is held still too, so the stretch of a heavy atom's bond to one of its light atoms can be several times too low. The layer's copies are spectators, and whatever the equation names is added to them. Every structure has that same count, which stay whole on the slab but are arranged anew, and its energy is taken against the layer alone, as its own search arranged it, which needn't be the lowest way. What is added can squeeze the spectators into the rest of a small cell, which can cost more than on a wide face at this coverage. Only a metal atom that is added, bare or in a complex, may bond to spectators, and not if one of its ligands is their like. Any other bond to one counts as another species, and so as another step. Whether such a layer would form, or last at a process's temperature, isn't tested here.", "the_layer_alone_in_rev-vdW-DF2": {"copies_by_their_bonds": {"C to 1 Mo; C to 2 Mo (×4)": 2, "C to 1 Mo (×4); C to 2 Mo": 2}}, "known_errors": ["Against 9 binding energies of H, O and small molecules on Ru, Rh and Ir, derived from measurements, the mean absolute error was 0.33 eV (29% of the mean size) in rev-vdW-DF2, 0.49 (43%) in r²SCAN+rVV10, 0.33 (29%) in optB88-vdW and 0.29 (25%) in RPBE. In rev-vdW-DF2, all of them were too strong. RPBE's error is mostly that of NH₃ and two alkanes, which it binds too weakly or not at all. In rev-vdW-DF2, 7 differences between them of over 0.2 eV (0.61 on average) were 25% off, and 100% had the right sign. So rev-vdW-DF2 missed our pass mark (0.2 eV and 25%, with differences under 50% off and 85% right in sign). Trends between faces are barely tested. No measured case had a halogen, a precursor or a large ligand, or was on Mo or a compound.", "That check is of clean faces. Among spectators only two values were checked, water's binding among O on Ru and CO's barrier to burning among O on Rh (with 0.44 of a layer, against the measured 0.5), and the mean absolute error was 0.18 eV (20% of the mean size) in rev-vdW-DF2, 0.33 (37%) in r²SCAN+rVV10, 0.18 (21%) in optB88-vdW and 0.27 (30%) in RPBE. These are too few for a pass.", "A lower arrangement may exist. A fragment that is no step's reactant has seldom had such a start.", "Of 161 random states and tops on covered faces, a search twice as long from another seed found one lower by over 0.1 eV for 29 (18%), by 1.12 eV at most, and only a higher one for 25. It found one for 1 of the 2 that had none.", "In 14 random cases with no spin in the narrower cells, VASP's r²SCAN+rVV10 gave the saddles' heights over their two ends within 0.008 eV of this program's on average (1.0% of their mean size), and 0.04 eV at worst."], "search": "The learned potential PET-MAD relaxed 65 starts, and then 32 changes to the lowest. Some were set aside, as it bonded to a spectator (2 starts). Another learned potential relaxed the lowest again. DFT relaxed 4 of the proposed structures.", "reaction": "2 NH3(g) → NH2NH* + 1.5 H2(g)", "its_energy_eV": {"covered": {"rev-vdW-DF2": 0.24, "r²SCAN+rVV10": 0.24, "optB88-vdW": 0.2, "RPBE": 1.32, "range": "1.12 eV, 224% of their mean size (0.04 eV without RPBE)", "signs": "agree"}, "clean": {"rev-vdW-DF2": -0.35, "r²SCAN+rVV10": -0.35, "optB88-vdW": -0.36, "RPBE": 0.53}}, "rise_from_the_clean_face_eV": {"rev-vdW-DF2": 0.59, "r²SCAN+rVV10": 0.59, "optB88-vdW": 0.56, "RPBE": 0.79, "range": "0.23 eV, 36% of their mean size (0.03 eV without RPBE)", "signs": "agree"}, "in_rev-vdW-DF2": {"bonded": "N to 2 Mo; N to 1 Mo", "bonded_on_the_clean_face": "N to 2 Mo; N to 1 Mo", "bonds_to_the_slab_Å": {"N1–Mo(s)": [2.14, 2.18], "N3–Mo(s)": [2.26]}, "own_bonds_Å": {"N1–H2": 1.02, "N1–N3": 1.45, "N3–H4": 1.03, "N3–H5": 1.03}, "bader_charge_e": -0.47, "bader_charges_e": {"N1": -0.83, "H2": 0.35, "N3": -0.74, "H4": 0.36, "H5": 0.38}, "work_function_eV": {"the_layer_alone": 3.46, "with_it": 3.17}, "wavenumbers_cm-1": "95 179 290 320 429 452 550 841 972 1109 1324 1535 3261 3357 3387", "to_the_nearest_spectators_Å": ["H4–H(l) 2.36", "N1–H(l) 2.56", "N3–H(l) 2.74"], "structure_Å": "N1 0.00 0.00 1.48; H2 0.30 -0.62 2.24; N3 -1.29 0.58 1.77; H4 -1.70 0.26 2.66; H5 -1.28 1.60 1.70; Mo(s) -1.22 -0.58 -0.17; Mo(s) 1.19 0.67 -0.22; H(l) -3.10 -1.64 2.60; H(l) 1.06 2.27 2.00; H(l) -3.92 1.19 1.26"}, "notes": ["Some of the clean face's values are from a cell of another width."], "run_times": ["a search for a fragment's layers with the learned potential PET-MAD (189 atoms): 6,942 s on 16 vCPUs (AMD EPYC).", "anneals by molecular dynamics, and relaxations with a learned potential, and not DFT (139 atoms): 116 s on one shared H100.", "relaxations with a learned potential, and not DFT, 2 runs (139 to 144 atoms): 1 to 2 s each on one shared H100.", "rev-vdW-DF2 relaxation of a slab in our DFT code, 8 runs (139 to 144 atoms): 216 to 945 s each on 16 vCPUs (AMD EPYC).", "rev-vdW-DF2 single point on a slab in our DFT code, with a search for lower electronic states, 5 runs (139 to 144 atoms): 64 to 750 s each on 16 vCPUs (AMD EPYC).", "a search for a fragment's poses with the learned potential PET-MAD (104 atoms): 168 s on 16 vCPUs (AMD EPYC).", "a search for a fragment's poses among spectators with the learned potential PET-MAD (144 atoms): 611 s on 16 vCPUs (AMD EPYC).", "r²SCAN+rVV10 single point on a slab in our DFT code, with a search for lower electronic states, 2 runs (139 to 144 atoms): 346 to 868 s each on 16 vCPUs (AMD EPYC, Intel Xeon).", "optB88-vdW single point on a slab in our DFT code, with a search for lower electronic states, 2 runs (139 to 144 atoms): 95 to 228 s each on 16 vCPUs (Intel Xeon).", "RPBE single point on a slab in our DFT code, with a search for lower electronic states, 2 runs (139 to 144 atoms): 71 to 84 s each on 16 vCPUs (AMD EPYC, Intel Xeon).", "rev-vdW-DF2 force constants of an adsorbate by finite differences in our DFT code (144 atoms): 1,120 s on 16 vCPUs (AMD EPYC)."]}